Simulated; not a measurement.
{"step": "CH2CH* → CH2C* + H*", "face": "Ru(10-15)", "about": "Part of a network of reactions for the thermal atomic layer deposition of Ru on itself. The slab was cut from the crystal at rev-vdW-DF2's lattice (a = 2.711, c = 4.276 Å), and is 7.2 Å thick, with its lowest 50% of atoms held. It has narrow (0001) terraces, between steps of both close-packed sorts. In rev-vdW-DF2's tests of this slab with Cl, CO and an adatom, a finer k-mesh than the energies' moved an energy of adsorption by up to 0.01 eV (0.6%), a wider cell (where the site was the same) by 0.01 eV (0.6%), and more held layers by 0.13 eV (7.0%), where the percentages are of those energies' mean size.", "method": "Plane-wave PAW DFT in our DFT code. rev-vdW-DF2 made the structures and vibrations, from starts that learned potentials proposed, and r²SCAN+rVV10, optB88-vdW and RPBE are single points on those structures. optB88-vdW is close kin to rev-vdW-DF2, so their agreement shows little, and RPBE has no dispersion, so it binds large fragments too weakly. A star marks what is adsorbed. Each fragment is alone in its cell on a clean face, where a film that grows is crowded and rough. Energies are electronic, with no zero-point energy unless they say so. The slab is Ru80, with its lowest 40 atoms held, in a cell of 1.35 nm² by 22.5 Å, with a dipole correction. Its k-mesh is 2×2 shifted for structures and 3×3 for energies, which are extrapolated from a Gaussian smearing of 0.2 eV. Each energy had a search for lower electronic states. rev-vdW-DF2's also tested for a magnet, and the other methods have spin only where it found one. Wavenumbers are with the slab held still, so by the reduced mass the stretch of a bond to one of its atoms is too low, by up to about half where that atom is much the lighter. Reactants and products are each at their lowest found, and apart, from runs that aren't among those timed here. Atoms count as bonded within 1.22 times the sum of their covalent radii plus 0.1 Å, and hollows of different stacking aren't told apart.", "search": "The learned potential PET-MAD began 18 scans and 40 guesses with the bonds half made, and refined the lowest, which it also tried at 24 other places. Another learned potential climbed from 32 copies of the lowest tops. DFT tried 3 of the lowest paths, and a lower one may exist. Moves between sites and conformers are taken to be faster than the step. One calculator jumped between all these structures, which is the likely cause of any warning on its trajectory's energy.", "known_errors": ["Against 15 barriers of small molecules on Ru, Rh, Ir and NiAl, derived from measurements (three are those of functionals that match molecular beams, one of them RPBE), the mean absolute error was 0.41 eV (46% of the mean size) in rev-vdW-DF2, 0.50 (55%) in r²SCAN+rVV10, 0.35 (39%) in optB88-vdW and 0.16 (18%) in RPBE. On average rev-vdW-DF2 put the 7 from the gas 0.56 eV (77%) too low, the 5 splittings on the surface 0.29 eV (31%) too low and the 3 recombinations 0.28 eV (22%) too high. In rev-vdW-DF2, 29 differences between them of over 0.2 eV (0.87 on average) were 58% off, and 86% had the right sign. So rev-vdW-DF2 missed our pass mark (0.2 eV and 25%, with differences under 50% off and 85% right in sign). RPBE met it. Trends between faces are barely tested. No measured case had a halogen, a precursor or a large ligand, or was on Mo or a silicide.", "A random 162 steps were searched again on PET-MAD alone, about three times as hard and from another seed. In rev-vdW-DF2 its top was over 0.1 eV lower (about 14% of a typical barrier) in 24, and that much higher in 11. Only 10 of the lower ones were converged saddles that lead to the products, and those were at most 0.5 eV lower.", "As a test of the program alone, VASP made r²SCAN+rVV10 single points on the same structures for 1099 steps of smaller fragments without spin. Its barriers differed from our DFT code's by a mean 0.004 eV (0.6% of their mean size), and by at most 0.03."], "outcome": "The top is a saddle that was converged on DFT's forces, with a negative curvature along its mode. DFT relaxations from its two sides gave the structures before and after it. Those could stop at 0.05 eV/Å, so either may be a shelf and no true minimum.", "top_above_the_reactants_eV": {"rev-vdW-DF2": 0.31, "r²SCAN+rVV10": 0.34, "optB88-vdW": 0.22, "RPBE": 0.07, "range": "0.27 eV, 115% of their mean size (0.12 eV without RPBE)"}, "reaction_energy_eV": {"rev-vdW-DF2": -0.65, "r²SCAN+rVV10": -0.69, "optB88-vdW": -0.68, "RPBE": -0.67, "range": "0.04 eV, 6% of their mean size (0.04 eV without RPBE)", "signs": "agree"}, "rates": {"about": "By transition-state theory, at kT/h over the highest in free energy of the top and the two sides, with no tunnelling, diffusion or count of equivalent paths. Where two fragments meet, a constant is per site, and is to be multiplied by both coverages. The adsorbate's atoms vibrate harmonically on a rigid slab, with imaginary modes and those under 50 cm⁻¹ raised to that, which understates the entropy of what is loosely bound.", "°C": [200, 300, 400], "forward": {"rev-vdW-DF2_zero_point_change_to_the_top_eV": -0.02, "rev-vdW-DF2_prefactor_over_the_top_at_300_°C_per_s": "1.4e+13", "log10_rate_constant_per_s": {"rev-vdW-DF2": [10.0, 10.6, 11.0], "r²SCAN+rVV10": [9.6, 10.3, 10.8], "optB88-vdW": [10.9, 11.4, 11.7], "RPBE": [12.5, 12.7, 12.8], "range": [2.9, 2.4, 2.0], "range_without_RPBE": [1.3, 1.1, 0.9]}}, "backward": {"rev-vdW-DF2_zero_point_change_to_the_top_eV": 0.04, "rev-vdW-DF2_prefactor_over_the_top_at_300_°C_per_s": "8.8e+12", "log10_rate_constant_per_s": {"rev-vdW-DF2": [2.2, 4.1, 5.5], "r²SCAN+rVV10": [1.4, 3.5, 4.9], "optB88-vdW": [2.8, 4.6, 5.9], "RPBE": [4.5, 6.0, 7.1], "range": [3.1, 2.5, 2.2], "range_without_RPBE": [1.4, 1.1, 1.0]}}}, "in_rev-vdW-DF2": {"apart": {"CH2CH*": "C to 3 Ru; H to 1 Ru (×2); C to 2 Ru", "CH2C*": "C to 3 Ru; C to 2 Ru", "H*": "H to 2 Ru"}, "along_the_path": {"before": {"eV_against_the_top_on_the_structures_mesh": -0.13, "parting_C1–H2_Å": 1.19, "bonded": "C to 3 Ru; H to 1 Ru; C to 1 Ru"}, "top": {"eV_against_the_top_on_the_structures_mesh": 0.0, "parting_C1–H2_Å": 1.53, "bonded": "C to 3 Ru; H to 1 Ru; C to 1 Ru"}, "after": {"eV_against_the_top_on_the_structures_mesh": -0.64, "parting_C1–H2_Å": 3.07, "bonded": "C to 3 Ru; H to 2 Ru; C to 1 Ru"}}, "at_the_top": {"bonds_to_the_slab_Å": {"C1–Ru(s)": [2.03, 2.04, 2.1], "H2–Ru(s)": [1.68], "C3–Ru(s)": [2.22]}, "own_bonds_Å": {"C1–C3": 1.42, "C3–H4": 1.09, "C3–H5": 1.1}, "bader_charge_e": -0.55, "bader_charges_e": {"C1": -0.45, "H2": -0.06, "C3": -0.13, "H4": 0.04, "H5": 0.05}, "work_function_eV": {"clean": 4.87, "with_it": 4.78}, "d_band_centre_of_the_bonded_atoms_when_clean_eV": -1.39, "largest_move_of_a_slab_atom_Å": 0.13, "wavenumbers_cm-1": "753i 179 258 346 385 477 549 624 848 973 1226 1402 1803 2989 3070", "structure_Å": "C1 0.00 0.00 0.87; H2 -0.39 -1.35 1.47; C3 -0.28 1.00 1.84; H4 0.47 1.76 2.07; H5 -0.99 0.79 2.65; Ru(s) 1.11 0.15 -0.82; Ru(s) -1.30 1.33 -0.10; Ru(s) -0.97 -1.50 -0.10"}}, "run_times": ["a search for a fragment's poses with the learned potential PET-MAD (85 atoms): 174 s on 16 vCPUs (Intel Xeon).", "a search for a step's saddles with the learned potential PET-MAD (85 atoms): 616 s on 16 vCPUs (AMD EPYC).", "rev-vdW-DF2 search for a saddle and its ends in our DFT code, with the learned potential PET-MAD choosing the steps (85 atoms): 928 s on 16 vCPUs (AMD EPYC).", "rev-vdW-DF2 relaxation of a slab in our DFT code (80 atoms): 45 s on 16 vCPUs (AMD EPYC).", "rev-vdW-DF2 single point on a slab in our DFT code, with a search for lower electronic states, 3 runs (80 to 85 atoms): 29 to 407 s each on 16 vCPUs (AMD EPYC).", "r²SCAN+rVV10 single point on a slab in our DFT code, with a search for lower electronic states, 2 runs (80 to 85 atoms): 156 to 389 s each on 16 vCPUs (AMD EPYC, Intel Xeon).", "optB88-vdW single point on a slab in our DFT code, with a search for lower electronic states, 2 runs (80 to 85 atoms): 54 to 290 s each on 16 vCPUs (AMD EPYC, Intel Xeon).", "RPBE single point on a slab in our DFT code, with a search for lower electronic states, 2 runs (80 to 85 atoms): 37 to 121 s each on 16 vCPUs (AMD EPYC, Intel Xeon).", "searches for saddles and their ends with a learned potential, and not DFT (85 atoms): 15 s on one shared H100.", "rev-vdW-DF2 force constants of an adsorbate by finite differences in our DFT code (85 atoms): 856 s on 16 vCPUs (AMD EPYC)."]}